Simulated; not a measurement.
{"formula": "Mg2GaSbN4", "space_group": "Pmn2_1", "property": "point defect", "of": {"defect": "Ga vacancy"}, "method": {"name": "r²SCAN supercell at one k-point, searched from several starting structures in PBEsol, corrected for its size, and set against HSE06's band edges", "program": "VASP 6.6.1, with our DFT code for the band edges and the permittivity, and pydefect 0.10.1 for the correction"}, "notes": ["Charges from +3 to −3 were calculated, in a supercell of 64 atoms whose images lie 10.3 Å apart. There, at one mean-value k-point, away from Γ, VASP relaxed 46 defect structures with PBEsol, and then, with r²SCAN, the best at each charge that the defect held. A relaxation stops, often at its first step in the second functional, once it is predicted to gain under 4 meV more in the first or 8 meV in the second, and that gain is counted. One that runs out of steps may have up to 50 meV left. The size correction (after Kumagai and Oba) uses a static permittivity of 7.9 to 9.8 by axis.", "At a charge of −1 or above, the vacancy's holes can bond the anions around it in many ways. So further starting structures brought those anions together, or moved one towards the empty site. The most promising new structures, if any, were also relaxed in r²SCAN, and count where it finds them clearly lower. A still lower one isn't ruled out.", "The remaining notes are on the crystal's structure and ground state.", "The gap in r²SCAN is typically 20 to 30% too narrow, by our tests."], "caution": "Some of these results are doubtful; see the notes after them.", "values": {"host_band_gap_eV": 2.64, "stable_charges": [1, -1], "further_charges_may_be_stable": true, "transition_levels": [{"charges": "+1/-1", "above_valence_band_eV": 1.87, "below_conduction_band_eV": 0.77}], "formation_energy_with_fermi_level_at_valence_band_top_eV": {"+1": 3.37, "0": 5.43, "-1": 7.11, "-2": 9.99, "-3": 12.57}, "formation_energy_with_fermi_level_in_mid_gap_eV": 4.69, "growth_for_these_energies": {"chemical_potentials_from_elements_at_0_K_eV": {"Ga": -1.24}, "in_equilibrium_with": ["elemental Sb", "solid GaN from the Materials Project", "solid Mg₂SbN₃ from the Materials Project", "solid Mg₃N₂ from the Materials Project"]}, "capture_of_a_carrier": {"charge_before": -1, "captures": "hole", "zero_phonon_line_eV": 1.67, "relaxation_energy_eV": 0.4, "mean_phonon_energy_meV": 71, "huang_rhys_factor": 5.6, "classical_barrier_to_nonradiative_capture_eV": 1.0, "emission_peak_if_radiative_eV": 1.27, "emission_width_at_300_K_eV": 0.42}}, "structure": {"cell": {"a": 6.55, "b": 5.872, "c": 5.34}, "sites": [["Mg", "4b", 0.2497, 0.1658, 0], ["Ga", "2a", 0, 0.3377, 0.4949], ["Sb", "2a", 0, 0.6579, 0.9945], ["N", "2a", 0, 0.3436, 0.1298], ["N", "2a", 0, 0.6499, 0.6212], ["N", "4b", 0.2482, 0.1757, 0.6063]], "relaxed_in": "r²SCAN", "starting_structure": "a calculated one from the Alexandria database"}, "ground_state": {"method": "r²SCAN", "program": "our DFT code", "energy_above_hull_meV_per_atom": 0, "magnetic_order": "none"}, "notes_on_the_results": {"notes": ["Aligned by the mean electrostatic potential, HSE06's valence-band top lies 0.58 eV below r²SCAN's, and its conduction-band bottom 0.20 eV above r²SCAN's, whose gap is 1.86 eV with the supercell's settings. These values leave out spin–orbit coupling, which hardly changes the ground state's gap. Unless it is said below, a deep level stays put while those edges move, so its depth changes by that edge's shift.", "The level (+1/−1) takes more than one electron at once (negative U), and there the charge 0 lies 0.19 eV higher.", "At a charge of −1, one N atom nearby moves 2.0 Å, into the empty site, and then has 2 N at 1.26 to 1.44 Å, while one other N atom moves 1.2 Å. At a charge of +1, one N atom nearby moves 2.3 Å, into the empty site, and then has 2 N at 1.30 to 1.39 Å, while one other N atom moves 2.0 Å towards the site, and 4 atoms have between them formed 3 N–N bonds of 1.30 to 1.39 Å. At a charge of +3, one N atom nearby moves 2.6 Å, into the empty site, and then has 3 N at 1.36 to 1.39 Å.", "At a charge of −3 it or the atoms near it can rearrange, but the best such structure that was found misses being stable by 0.19 eV where it comes nearest: its 4 nearest N (at first 1.95 to 1.98 Å away) move about 0.3 Å outwards.", "By these energies the crystal can't form from N₂ at 1000 K and 1 bar (−1.03 eV for N), so the growth that needs the least of that gas is taken, whether or not it is the best.", "At a charge of −1 the defect can capture a hole from the valence-band top, which frees 1.67 eV. The atoms then move, by 2.1 amu^½ Å in mass-weighted distance, and give 0.40 eV to phonons, so the emission peaks at 1.27 eV. Of that relaxation, 0.15 eV is the correction for the cell's size, mostly for the ions' polarisation beyond it. The motion and its forces are only those within the cell. By the forces that set off that motion, the phonons' mean energy is 71 meV, and so the Huang–Rhys factor is 5.6. That makes the band 0.40 eV wide at half its height in the cold, and 0.42 eV at 300 K. The two states' parabolas cross 1.0 eV up, which is the classical barrier to capture without light. Any error in HSE06's gap passes into these energies. This capture is at the level (0/−1), 1.67 eV above the valence-band top and 0.97 eV below the conduction-band bottom. That isn't among the levels above, since the state at a charge of 0 misses being stable by 0.19 eV where it comes nearest. In that state, with one unpaired electron and 83% of the atoms' spin on one Sb and six N, one N atom nearby moves 2.1 Å, into the empty site, and then has 2 N at 1.26 to 1.38 Å. Stiff modes rule the phonons' mean energy, so the Huang–Rhys factor is a lower bound. The hole is taken from its band's edge, though by this method it first traps itself in this crystal, by perhaps 0.15 eV, which would lower the zero-phonon line by as much. In our tests in GaN, this method's emission peaks were 0.15 to 0.9 eV too low.", "At a charge of +3, but for the move of the valence-band top to HSE06's, holes are bound hardly more deeply than in the perfect crystal, if at all, and may lie on the host. So that charge isn't counted. With the Fermi level at the valence-band top, Sb on Ga's site and a distant vacancy of Sb together cost 2.8 eV less, so there this vacancy may turn into such a pair. With the Fermi level at the conduction-band bottom, Mg on Ga's site and a distant vacancy of Mg together cost 1.5 eV less, so there this vacancy may turn into such a pair. Whether a charge more positive than +1 is stable isn't known, since that turns on an energy that this method can't give.", "These numbers aren't settled, and are only for information. With the Fermi level at the valence-band top, the formation energy came out at 2.14 eV at a charge of +3 and 2.83 eV at +2. Counted from the valence-band top, the runs put the level (+3/+1) at 0.62 eV.", "The size correction reaches 2.7 eV, so the energy at a charge of −3 is less sure. At a charge of +3 it has in effect become N on Ga's site beside a vacancy of N. No barrier to that change was calculated, so a plain vacancy may persist, with other levels. Only the nearest neighbours are listed, so longer bonds may be left out. HSE06 often makes so wide a gap too narrow, by a few tenths of an eV or, in the widest, by over 2 eV, so levels may lie further from one edge or both than is given, and one just inside the true gap may be missed. The edges' error also passes into the formation energies of charged states, and of those with a shallow or localised carrier."], "on_the_method": {"known_error": "This sort of defect wasn't checked systematically, but donors' levels deeper than 0.1 eV were 0.4 eV from measured ones on average, and anion vacancies' 0.6 eV; formation energies were 0.5 eV off for Schottky and Frenkel pairs, nearly all in halides, and a like calculation of neutral oxygen vacancies was 0.8 eV off."}}, "run_times": {"this_property": ["Our DFT code, r²SCAN single point (16 atoms, 48 k-points): 5 s on 4 vCPUs (AMD EPYC 9R45).", "Our DFT code, HSE06 single point with band energies (16 atoms, 54 k-points, bands at 2 k-points): 60 s on 16 vCPUs (AMD EPYC).", "Our DFT code, r²SCAN single point with band energies (16 atoms, 108 k-points, bands at 4 k-points): 16 s on 4 vCPUs (AMD EPYC).", "Our DFT code, r²SCAN DFPT Γ-point phonons, permittivity and Born charges with their ground state (16 atoms, 72 k-points, 336-point k-mesh for the density and further k-points of its own for the field's response): 1.8 min on 16 vCPUs (AMD EPYC).", "pydefect, finite-size charge corrections, 60 runs: 1 to 3 s each on 4 vCPUs, summing to 1.9 min.", "Its runs, timed or not, include those on the perfect crystal, and any on an element, but not those behind its hull of competing phases."]}}